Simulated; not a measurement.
{"formula": "TeSe2", "space_group": "C2", "property": "electronic permittivity and Born charges", "method": {"name": "HSE06 perturbation theory, with the ions held, on the structure from r²SCAN+rVV10", "program": "dft", "known_error": "In our tests of HSE06 on 19 crystals without moments, the electronic permittivity was typically 2% from the measured one, and at worst 35% too low."}, "notes": ["Those differ slightly, which adds to the error of any difference between the runs, and can by itself fail a check.", "The indices and the reflectance, at normal incidence, hold well below the gap and above the vibrations, and the polarisability is by Clausius and Mossotti's relation. A single permittivity is a mean over directions, and the single index and the reflectance follow from the mean electronic permittivity. The principal indices are listed lowest first, and the birefringence is their spread.", "Tensors have x along a and y in the plane of a and b, and a Born tensor is that of the atom at its site's listed position, with a row for each direction of the field.", "The structure's stability wasn't tested in HSE06.", "The values leave out spin–orbit coupling.", "The remaining notes are on the crystal's structure and ground state.", "Without spin–orbit coupling, a narrow gap in r²SCAN+rVV10 of a compound of Sb, Te, Hg or Tl can be too wide as well as too narrow."], "caution": "Some of these results are doubtful; see the notes after them.", "values": {"electronic_permittivity": 13.4, "refractive_index": 3.66, "principal_refractive_indices": [3.326, 3.356, 4.216], "birefringence": 0.89, "reflectance_below_the_gap": 0.325, "electronic_polarisability_Å3_per_formula_unit": 16.6, "electronic_permittivity_tensor": [[11.6, 0, 1.9], [0, 11.3, 0], [1.9, 0, 17.2]], "born_charges_e": [{"site": "Te", "mean": 1.08, "tensor": [[-0.95, 0, -0.9], [0, 2.81, 0], [-1.91, 0, 1.38]]}, {"site": "Se", "mean": -0.54, "tensor": [[0.48, -0.71, 0.45], [-0.63, -1.4, 0.39], [0.96, 0.51, -0.69]]}]}, "structure": {"cell": {"a": 7.6, "b": 4.257, "c": 5.345, "beta": 91.11}, "sites": [["Te", "2a", 0, 0, 0], ["Se", "4c", 0.1157, 0.6172, 0.6599]], "relaxed_in": "r²SCAN+rVV10", "starting_structure": "a calculated one from the Materials Project"}, "ground_state": {"method": "r²SCAN+rVV10", "program": "dft", "energy_above_hull_meV_per_atom": 0, "magnetic_order": "none"}, "notes_on_the_results": {"notes": ["The field's first k-mesh was too coarse, so HSE06's response is from a finer one.", "Where the gap without exact exchange is narrow or closed, as it is here, HSE06's electronic permittivity can be far off."]}, "run_times": {"this_property": ["HSE06 single point (3 atoms, 90 k-points): 12 s on 16 vCPUs (AMD EPYC).", "HSE06 DFPT permittivity and Born charges with their ground state (3 atoms, 90 k-points): 6.0 min on 16 vCPUs (AMD EPYC).", "HSE06 DFPT permittivity and Born charges with their ground state (3 atoms, 384 k-points, 1,440-point k-mesh for the field's response in a reduced basis, 3×3×3 k-mesh for the exact exchange in that response): 38 min on 32 vCPUs (AMD EPYC).", "r²SCAN DFPT permittivity and Born charges with their ground state (3 atoms, 90 k-points): 46 s on 4 vCPUs (AMD EPYC).", "r²SCAN DFPT permittivity and Born charges with their ground state (3 atoms, 240 k-points, further k-points of its own for the field's response): 3.6 min on 4 vCPUs (AMD EPYC 7R43).", "Together these used 22 vCPU-hours."]}}